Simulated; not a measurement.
{"formula": "LaNiO2", "space_group": "P4/mmm", "property": "altermagnetism and spin splitting", "method": {"name": "r²SCAN+U (U = 2.4 eV on Ni)", "program": "dft", "known_error": "Its classing of a given order agreed with a second analysis for all 137 antiferromagnets in our tests, so it is as sure as the calculated order and structure."}, "notes": ["The remaining notes are on the crystal's structure and ground state.", "r²SCAN+U can choose the wrong magnetic order, or give one to a crystal that really has none."], "caution": "The crystal's structure or ground state is in some doubt; see the notes after the results.", "values": {"is_altermagnet": false, "largest_spin_moment_within_a_sphere_μB": 1.07}, "structure": {"cell": {"a": 3.984, "c": 3.339}, "sites": [["La", "1a", 0, 0, 0], ["Ni", "1d", 0.5, 0.5, 0.5], ["O", "2e", 0, 0.5, 0.5]], "relaxed_in": "r²SCAN+U (U = 2.4 eV on Ni)", "starting_structure": "a calculated one from the Materials Project"}, "ground_state": {"method": "r²SCAN+U", "program": "dft", "energy_above_hull_meV_per_atom": 230, "magnetic_order": "antiferromagnetic"}, "notes_on_the_results": {"notes": ["In the calculated order, spins are parallel out to 3.34 Å, and opposed in all of the Ni–Ni pairs at 3.98 Å and in all at 5.20 Å. The real crystal's pattern can be another.", "It isn't an altermagnet, since a translation takes one spin's atoms to the other's, which makes the two spins' bands the same at every k-point. None of the orders that were searched is one.", "The remaining notes are on the crystal's structure and ground state.", "The lowest calculated mixture of competing phases rests on the fitted energy of Ni, with which that metal's compounds are usually off by 0.1 eV for each of its atoms, and seldom by over 0.3. Alloys and other metal-rich compounds of Ni are left out in r²SCAN+U, and one of them might lower the mixture.", "The crystal comes out as a metal with its U, which suits insulators: a U favours moments, and an order of charges or orbitals that would open a gap can be missed."]}}